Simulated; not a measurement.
{"formula": "LiCaCoF6", "space_group": "C2/c", "property": "band gap", "method": {"name": "HSE06, without phonons or spin–orbit coupling", "program": "dft", "known_error": "In our tests on 44 magnetic insulators of 3d metals, HSE06 missed the measured gap, mostly an edge of absorption, by 0.7 eV on average, and was usually too wide."}, "notes": ["Excitations within a partly filled d shell can absorb light far below this gap.", "Coordinates of k are in the reciprocal axes of the conventional cell.", "The remaining notes are on the crystal's structure and ground state.", "r²SCAN+U can choose the wrong magnetic order, or give one to a crystal that really has none.", "With a U, an order of the d orbitals can distort a crystal far more than it really does."], "caution": "The crystal's structure or ground state is in some doubt; see the notes after the results.", "structure": {"cell": {"a": 5.115, "b": 8.706, "c": 9.84, "beta": 90.2}, "sites": [["Li", "4e", 0, 0.3306, 0.25], ["Ca", "4a", 0, 0, 0], ["Co", "4e", 0, 0.6668, 0.25], ["F", "8f", 0.1446, 0.493, 0.8599], ["F", "8f", 0.1697, 0.1849, 0.8611], ["F", "8f", 0.1872, 0.1744, 0.3602]], "relaxed_in": "r²SCAN+U (U = 2.3 eV on Co)", "starting_structure": "a calculated one from the Materials Project"}, "values": {"band_gap_eV": 4.09, "gap_type": "direct", "valence_top_at": "zone-boundary point k = (0, 1, 0.5)", "conduction_bottom_at": "zone-boundary point k = (0, 1, 0.5)", "least_direct_gap_eV": 4.09, "sizes_of_the_largest_moments_within_atomic_spheres_μB": {"Co": 3.22, "F": 0.11}}, "ground_state": {"method": "r²SCAN+U", "program": "dft", "energy_above_hull_meV_per_atom": 7, "band_gap_eV": 2.49, "magnetic_order": "antiferromagnetic", "kind_of_order_is_decided_in_this_method": false}, "notes_on_the_results": {"notes": ["The conduction bands are as low at the zone-boundary point k = (0, 1, 0), to within 0.01 eV.", "The remaining notes are on the crystal's structure and ground state.", "The crystal's relaxation began in space group P-31c with 18 atoms in the primitive cell, and didn't keep that symmetry.", "The magnetic order is undecided, since the lowest states are too close to rank with confidence.", "The gap depends on the order: in r²SCAN+U and on the same k-points, another state, with a net moment of 4.0 μB per formula unit, has a gap that is 0.06 eV narrower."]}, "run_times": {"this_property": ["HSE06 single point with band energies (18 atoms, 32 k-points, bands at 3 k-points, spin-polarised): 43 s on 16 vCPUs (AMD EPYC)."]}}